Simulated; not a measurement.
{"formula": "RbVBr3", "space_group": "P6_3/mmc", "property": "band gap and magnetic moments under pressure", "method": {"name": "r²SCAN+U+rVV10 (U = 1 eV on V), from cells of slightly less and more volume with the shape and atoms relaxed, at 0 K", "program": "dft", "known_error": "In our tests of r²SCAN on nine mostly stiff crystals without moments, the gap's dE/d ln V was on average 1.0 eV from the measured one and its dE/dP 7 meV per GPa, though a soft crystal's error per GPa can be many times that, and those tests say nothing of a magnet's slopes."}, "notes": ["The remaining notes are on the crystal's structure and ground state.", "In our tests on five chlorides and bromides, the gap in r²SCAN with a U was up to 1.5 eV too narrow.", "r²SCAN+U+rVV10 can choose the wrong magnetic order, or give one to a crystal that really has none."], "caution": "Some of these results are doubtful; see the notes after them.", "structure": {"cell": {"a": 7.388, "c": 6.256}, "sites": [["Rb", "2c", "1/3", "2/3", 0.25], ["V", "2a", 0, 0, 0], ["Br", "6h", 0.8343, 0.6686, 0.25]], "relaxed_in": "r²SCAN+U+rVV10 (U = 1 eV on V)", "starting_structure": "a measured one from the Crystallography Open Database"}, "values": {"gap_slope_with_pressure_meV_per_GPa": -26.6, "gap_slope_with_log_volume_eV": 0.55, "least_direct_gap_slope_with_log_volume_eV": 0.55, "log_moment_slope_with_log_volume": 0.09, "hydrostatic_bulk_modulus_GPa": 20.6}, "ground_state": {"method": "r²SCAN+U+rVV10", "program": "dft", "energy_above_hull_meV_per_atom": 0, "band_gap_eV": 3.14, "magnetic_order": "antiferromagnetic"}, "notes_on_the_results": {"notes": ["With 2% less and more volume (steps of 0.02 in ln V), and the shape and atoms relaxed, in the same magnetic order, the pressure changes by +0.44 and −0.39 GPa, which is a bulk modulus of 20.6 GPa. Each 1% of volume changes a by 0.34% and c by 0.33%.", "The r²SCAN+U+rVV10 gap changes by −11 meV when squeezed and by +11 meV when stretched, so dE/d ln V is 0.55 eV and dE/dP is −26.6 meV per GPa.", "The gap stays direct, so the least direct gap has nearly the same slope.", "The integral of the spin density's size, which is 0.61 μB per atom, changes by −0.19% when squeezed and by +0.18% when stretched, so d ln m/d ln V is 0.09.", "Its elastic constants didn't settle whether the structure is mechanically stable, and these results are for it with its symmetry kept.", "A slope of under 1 eV in the volume is within the method's error, so even its sign is unsure."]}, "run_times": {"this_property": ["r²SCAN+U+rVV10 relaxation in a fixed cell, 6 runs (20 atoms, 90 k-points, spin-polarised): from 20 s (1 step) to 31 s (3 steps) on 16 vCPUs (AMD EPYC), summing to 2.5 min.", "r²SCAN+U+rVV10 single point with band energies, 3 runs (20 atoms, 90 k-points, bands at 33 k-points, spin-polarised): 25 to 28 s each on 16 vCPUs (AMD EPYC), summing to 79 s.", "Together these used 61 vCPU-minutes."]}}